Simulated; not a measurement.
{"formula": "ZnRh2Se4", "space_group": "Fd-3m", "property": "refractive index and optical absorption", "method": {"name": "r²SCAN by independent particles, moved to HSE06's gap, without excitons, local fields, phonons or spin–orbit coupling", "program": "dft"}, "notes": ["The onsets share the error of HSE06's gap. In our tests on 13 compounds of Ru, Rh or Os without moments, to which it gave under 2.3 eV, HSE06's gap was always wider than the measured one, by 0.35 eV on average.", "Coordinates of k are in the reciprocal axes of the conventional cell."], "caution": "Some of these results are doubtful; see the notes after them.", "structure": {"origin_choice": 2, "cell": {"a": 10.454}, "sites": [["Zn", "8a", 0.125, 0.125, 0.125], ["Rh", "16d", 0.5, 0.5, 0.5], ["Se", "32e", 0.2623, 0.2623, 0.2623]], "relaxed_in": "r²SCAN", "starting_structure": "a calculated one, made by putting other elements into a structure from the Materials Project or the Crystallography Open Database and relaxing it with the learned potential PET-OMat"}, "values": {"refractive_index_at_long_wavelengths": 3.49, "electronic_permittivity": 12.2, "refractive_index_at_589_nm": 4.62, "abbe_number": null, "onset_of_direct_absorption_at_1_per_μm_eV": 1.62, "onset_above_band_gap_eV": 0.28, "onset_of_direct_absorption_at_10_per_μm_eV": 1.97, "direct_absorption_at_589_nm_per_μm": 21, "efficiency_of_an_ideal_solar_cell_0.5_μm_thick_by_direct_absorption_percent": 24.4}, "ground_state": {"method": "r²SCAN", "program": "dft", "energy_above_hull_meV_per_atom": 5, "magnetic_order": "none"}, "notes_on_the_results": {"notes": ["The shift to HSE06's gap, of 0.78 eV, is probably set by d or f levels. It would then be false for the other transitions, and this spectrum far from the real one.", "Every transition is moved up by 0.78 eV, which makes the least direct gap 1.51 eV, as in HSE06. The band gap in HSE06 is 1.33 eV, and without phonons nothing is absorbed between the two.", "The transition across r²SCAN's least direct gap, at a point near k = (0.85, 0, 0), is weak: its Kane energy 2|p|²/m is 0.06 eV, as a mean over polarisations. That is summed over the 2 transitions within about 0.03 eV of the lowest. The first transition at that point whose mean Kane energy is 1 eV or more lies 0.36 eV higher.", "Up to 9 eV, the mean ε₂, smoothed, has peaks of 17 at 3.6 eV and 11 at 5.3 eV.", "Light of 589 nm lies above the direct gap, so the index there is the real part of a complex one, which we haven't tested and which can change fast with the wavelength. The index doesn't rise from 656 nm to 486, where it is 4.46 and 4.39, so it has no Abbe number.", "Sunlight (AM1.5G) offers 35.2 mA/cm² above the band gap of 1.33 eV, of which a film 500 nm thick on a mirror, with no reflection at its front, absorbs 25.8 by direct transitions. With only the radiative loss of a perfect absorber with that gap, a film's efficiency would be 24.4%. That is as uncertain as the absorption near the edge.", "The shift exceeds the gap that it corrects, so the strength of the absorption near the edge is uncertain.", "Spin–orbit coupling, which is left out, narrows the band gap by 0.06 eV, and may move the onsets by as much.", "The remaining notes are on the crystal's structure and ground state.", "At its size, the gap in r²SCAN is typically 20 to 40% too narrow, by our tests, and can be under half the real one."], "on_the_method": {"known_error": "In our test on pyrite, in which so large a shift was set by d levels, this method put the edge of absorption over 1 eV too high."}}, "run_times": {"this_property": ["HSE06 single point with band energies (14 atoms, 4×4×4 k-mesh, bands at 3 k-points): 51 s on 16 vCPUs (AMD EPYC).", "r²SCAN single point with independent-particle optics, 2 runs (14 atoms, 5×5×5 k-mesh): 14 s (1 k-point for the optics, 41 empty bands) and 3.7 min (75 empty bands) on 4 vCPUs (AMD EPYC).", "Together these used 29 vCPU-minutes."]}}